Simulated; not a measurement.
{"formula": "MnAu3", "space_group": "I4/mmm", "property": "magnetic ground state among collinear orders", "method": {"name": "r²SCAN", "program": "dft", "known_error": "On metals of V to Ni other than oxides and halides in our tests, it told rightly whether a magnet has a net moment or is an antiferromagnet in 82 of 96, made strong magnets' net moments 14% too large on average, and gave moments to 13 of 22 that have no magnetic order. Its competing phases and elements may have used any of our builds. Put on one zero, their energies agreed within 0.13 meV per atom in nine of ten, but about one magnetic run in fifty ended in another state."}, "notes": ["The moments are spins alone, and a site's is that within a sphere whose radius is about 0.4 of its atom's shortest bond.", "A label such as Au2 counts that element's sites, in the structure's order.", "The values with spin–orbit coupling rest on a further run, with no atom moved and the spins started along c. All the others leave it out.", "Plain r²SCAN's moments in the antiferromagnetic metals that we tested were about right where the measured ones are large, but 1 to 2 μB too high where those are about 2 μB or less. Plain r²SCAN also gives moments, small or large, to many metals that have no magnetic order."], "caution": "Some of these results are doubtful; see the notes after them.", "values": {"magnetic_order": "antiferromagnetic", "kind_of_order_is_decided_in_this_method": true, "net_moment_μB_per_formula_unit": 0.0, "site_moments_μB": {"Mn": [4.35, -4.35], "Au2": [0.04, -0.04], "Au3": [0.04, -0.04]}, "with_spin_orbit": {"sizes_of_spin_moments_μB": {"Mn": 4.35}}, "without_it_on_the_same_k_points": {"sizes_of_spin_moments_μB": {"Mn": 4.35}}, "list_of_orders": [{"order": "the ground state's order (spins opposed in 1/5 of the Mn–Mn pairs at 4.11 Å and none at 4.92 Å)", "energy_meV_per_magnetic_atom": -57}, {"order": "spins opposed in 1/5 of the Mn–Mn pairs at 4.11 Å and all at 4.92 Å", "energy_meV_per_magnetic_atom": -43}, {"order": "spins opposed in 2/5 of the Mn–Mn pairs at 4.11 Å and half at 4.92 Å", "energy_meV_per_magnetic_atom": -36}, {"order": "spins opposed in 3/5 of the Mn–Mn pairs at 4.11 Å and half at 4.92 Å", "energy_meV_per_magnetic_atom": -34}, {"order": "parallel spins", "energy_meV_per_magnetic_atom": 0}, {"order": "spins opposed in all of the Mn–Mn pairs at 4.11 Å and half at 4.92 Å", "energy_meV_per_magnetic_atom": 21}]}, "structure": {"cell": {"a": 4.094, "c": 16.212}, "sites": [["Mn", "4e", 0, 0, 0.1271], ["Au", "4c", 0, 0.5, 0], ["Au", "4d", 0, 0.5, 0.25], ["Au", "4e", 0, 0, 0.3764]], "relaxed_in": "r²SCAN", "starting_structure": "a calculated one from the Alexandria database"}, "ground_state": {"method": "r²SCAN", "program": "dft", "energy_above_hull_meV_per_atom": 20}, "notes_on_the_results": {"notes": ["By their coarse meshes of k-points, the list's energies can be several meV off.", "Another structure of this formula, one from OQMD in space group Pmmn, lies 10 meV per atom below the crystal.", "Spins are parallel out to 4.09 Å, and opposed in all of the Mn–Mn pairs at 4.12 Å and in none at 4.92 Å. The spins form (001) layers 4.1 Å apart, two up and two down.", "This is the lowest state found from eight collinear starts. The list's distances and energies, per Mn, are from rougher runs with fewer k-points, on the structure relaxed from parallel spins. With the two compared states relaxed and with the full k-points, this state lies 50 meV per Mn below parallel spins. The list leaves out further states, from −12.5 up."]}}